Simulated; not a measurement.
{"formula": "La12AlSi5", "space_group": "Immm", "property": "optical response and colour of a metal", "method": {"name": "r²SCAN", "program": "dft", "known_error": "In our tests on 21 metals, its reflectance near 633 nm missed the measured one by 4 percentage points in the median, but by 19 to 28 in copper, TiN and AuAl₂, and in an earlier test by 38 in VN."}, "notes": ["The spectrum is that of independent particles, without local fields or spin–orbit coupling. The free electrons' damping isn't calculated, but taken as 0.1 eV. The transitions between bands are smeared by 0.1 eV, and their lifetimes, which would smooth peaks and dips, are left out.", "A reflectance is a flat surface's at normal incidence, and the colour is that of its mirror reflection in daylight. They and ε are means over polarisations. The film is free-standing and has that mean ε, and the sunlight is AM1.5G. The sphere is far smaller than the wavelength, and a value for a range is a mean over photon energy.", "r²SCAN misplaces the f levels of La, so the transitions from or to them are unreliable.", "The lowest plasmon is taken as the first energy at which ε₁ rises through zero with an ε₂ under 2, or under 5 if that zero is sharp. The strongest peak of energy loss can lie far higher. Over 8 eV ε₁ often grazes zero, so the plasmon can be many eV wide, and another zero could have counted. Its energy hasn't been tested against measurement."], "structure": {"cell": {"a": 9.932, "b": 10.327, "c": 10.666}, "sites": [["La", "8l", 0, 0.1983, 0.2607], ["La", "8m", 0.289, 0, 0.178], ["La", "8n", 0.2358, 0.3225, 0], ["Al", "2a", 0, 0, 0], ["Si", "2c", 0.5, 0.5, 0], ["Si", "4h", 0, 0.3806, 0.5], ["Si", "4j", 0.5, 0, 0.3887]], "relaxed_in": "r²SCAN", "starting_structure": "a calculated one from the Alexandria database"}, "values": {"unscreened_plasma_energy_of_free_electrons_eV": 1.5, "least_unscreened_plasma_energy_over_polarisations_eV": 1.32, "polarisation_of_plasmon_and_onset": "along c", "lowest_plasmon_eV": 12.16, "interband_onset_eV": null, "reflectance_percent": {"450 nm": 52, "550 nm": 56, "633 nm": 57, "650 nm": 57}, "permittivity_at_633_nm": {"ε1": -2.5, "ε2": 21}, "interband_ε2": {"0.5 eV": 66, "0.75 eV": 46, "1 eV": 37, "1.25 eV": 34, "1.5 eV": 28, "2 eV": 20, "3 eV": 12, "5 eV": 6.7}, "plasmonic_quality_−ε1/ε2_at_633_nm": 0.12, "colour_CIELAB": {"L*": 80, "a*": -1, "b*": 3, "C*": 3}, "sunlight_absorbed_by_an_opaque_piece_percent": 42, "daylight_through_a_10_nm_film_percent": 24, "width_of_hyperbolic_range_eV": 0.0, "absorption_of_a_small_sphere_in_water_um2_per_um3": {"400 to 700 nm": 17, "700 to 1350 nm": 4.7}, "mean_interband_ε2_from_800_to_2500_nm": 40}, "ground_state": {"method": "r²SCAN", "program": "dft", "energy_above_hull_meV_per_atom": 34, "magnetic_order": "none"}, "notes_on_the_results": {"notes": ["The free electrons' plasma energy is 1.50 eV (1.3 along a, 1.5 along b and 1.6 along c). The plasmon is given for light polarised along c, where the crystal conducts best. That polarisation's ε₁ first rises through zero at 0.93 eV, but with an ε₂ of 41 that is too damped to count as a plasmon. The lowest zero that is sharp, or has little loss, is the plasmon at 12.16 eV.", "For light polarised along c, the ε₂ of the transitions between bands is already over 1 at 0.3 eV, the lowest energy that is looked at, so no onset is given. A clear window, in which it stays under 1 just above the plasmon, is looked for only where the plasmon lies under 5 eV.", "At 633 nm, depending on the polarisation, it reflects 58% along a, 56% along b and 56% along c, a contrast of 3 points by the unrounded values.", "The absorption of a small sphere of it in water has no strong, clear peak between 0.5 and 5 eV, but rises to 77 μm² per μm³ by 5 eV. The sphere's plasmon needs ε₁ near −3.5 and a small ε₂.", "From 1.17 eV to 1.67 eV, ε₁ is negative for one polarisation and positive for another, and that is the widest of several such stretches. But to count as hyperbolic it has to be larger in size than ε₂ in both, and no such range is 0.05 eV wide. Within that stretch it comes nearest at 1.48 eV, where ε is 6.0 + 28i along a, 0.70 + 30i along b and −6.2 + 27i along c."]}, "run_times": {"this_property": ["r²SCAN single point with independent-particle optics (18 atoms, 108 k-points, 370 bands, k·p interpolation between the k-points): 1.8 min on 16 vCPUs (AMD EPYC)."]}}